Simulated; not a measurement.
{"formula": "BaCuIrO5", "space_group": "C2/c", "property": "Bader charges", "method": {"name": "r²SCAN+U (U = 3 eV on Cu), with Bader's analysis of the density", "program": "our DFT code", "known_error": "In our tests on over 100 crystals, our DFT code's and VASP's mean charges of an element differed by 0.01 e in the median, and by about 0.3 e at most, in perchlorates, where our DFT code's match a calculation with all the electrons."}, "notes": ["Sites are numbered by element in the order of the structure's list, and are given only where an element's atoms differ by 0.05 e or more.", "A Bader charge is not an oxidation state: in a salt it's usually smaller, and in an alloy it also counts how the atoms share the space.", "Our own script averages the atoms' charges, and gives any maximum of the density on a bond between two like atoms of a non-metal or metalloid to those atoms.", "The values leave out spin–orbit coupling.", "The remaining notes are on the crystal's structure and ground state.", "The magnetic orders were compared without spin–orbit coupling, which is strong on Ir, and can change which is lowest.", "r²SCAN+U can choose the wrong magnetic order, or give one to a crystal that really has none.", "Where Cu is beyond divalent, the gap and the moments can be false: r²SCAN with a U gave both to LaCuO₃, whose films are paramagnetic metals (Wang et al., arXiv:2504.07369, 2025)."], "caution": "The crystal's structure or ground state is in some doubt; see the notes after the results.", "structure": {"cell": {"a": 6.467, "b": 9.632, "c": 7.306, "beta": 107.31}, "sites": [["Ba", "4e", 0, 0.339, 0.25], ["Cu", "4e", 0, 0.6868, 0.25], ["Ir", "4a", 0, 0, 0], ["O", "4e", 0, 0.0651, 0.25], ["O", "8f", 0.0797, 0.1852, 0.588], ["O", "8f", 0.2008, 0.443, 0.9411]], "relaxed_in": "r²SCAN+U (U = 3 eV on Cu)", "starting_structure": "a calculated one from the Alexandria database"}, "values": {"mean_charges_e": {"Ba": 1.64, "Cu": 1.16, "Ir": 2.29, "O": -1.02}, "charges_of_unlike_sites_e": {"O1": -0.98, "O2": -1.02, "O3": -1.03}, "mean_basin_volumes_Å3": {"Ba": 22.1, "Cu": 11.7, "Ir": 10.7, "O": 12.8}}, "ground_state": {"method": "r²SCAN+U", "program": "our DFT code", "energy_above_hull_meV_per_atom": 91, "magnetic_order": "antiferromagnetic"}, "notes_on_the_results": {"notes": ["The remaining notes are on the crystal's structure and ground state.", "The crystal has moments on Ir, which has no U, and in our tests on such compounds so narrow a gap in r²SCAN+U was typically a seventh of HSE06's."]}, "run_times": {"this_property": ["Our DFT code, r²SCAN+U single point with Bader charges (32 atoms, 90 k-points, spin-polarised): 55 s on 16 vCPUs (AMD EPYC)."]}}